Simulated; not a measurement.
{"formula": "BaNiGe3", "space_group": "Cmcm", "property": "plasma frequency and Fermi velocity", "method": {"name": "r²SCAN", "program": "The DFT code and BoltzTraP2 26.3.1", "known_error": "In our tests on 28 metals, its plasma frequencies missed the measured ones by 13% in the median and were mostly too high, most of all in the magnets Fe and FeSn, at 1.7 and 2.6 times the measured."}, "notes": ["BoltzTraP2 interpolated the bands from 440 irreducible k-points. The sums over the Fermi surface are at 300 K, without spin–orbit coupling. The plasma frequency is Drude's, unscreened. All electrons are taken to have one mean free path λ, which isn't calculated. Correlations that make electrons heavier are left out."], "structure": {"cell": {"a": 6.402, "b": 10.009, "c": 6.392}, "sites": [["Ba", "4c", 0, 0.2347, 0.25], ["Ni", "4c", 0, 0.614, 0.25], ["Ge", "4c", 0, 0.861, 0.25], ["Ge", "8e", 0.2818, 0, 0]], "relaxed_in": "r²SCAN", "starting_structure": "a calculated one from the Alexandria database"}, "values": {"plasma_frequency_eV": 4.2, "rms_fermi_velocity_1e5_m_per_s": 5.56, "resistivity_times_mean_free_path_1e-16_ohm_m2": 17.8, "lowest_plasma_frequency_eV": 3.25, "highest_plasma_frequency_eV": 4.7, "resistivity_times_mean_free_path_along_best_axis_1e-16_ohm_m2": 15.0, "resistivity_times_mean_free_path_along_worst_axis_1e-16_ohm_m2": 27.3}, "ground_state": {"method": "r²SCAN", "program": "dft", "energy_above_hull_meV_per_atom": 43, "magnetic_order": "none"}, "notes_on_the_results": {"notes": ["The plasma frequency is 4.70 eV along c, 4.51 along a and 3.25 along b, with a root mean square of 4.20. On their own k-mesh, these sums have 0.45 states per eV and atom at the Fermi level.", "The resistivity times λ is 15.0 × 10⁻¹⁶ Ω m² along c, 15.4 along a and 27.3 along b, with a harmonic mean of 17.8."]}, "run_times": {"this_property": ["r²SCAN single point with band energies, 5 runs (10 atoms, 240 k-points): from 8 s (bands at 76 k-points) to 27 s (bands at 440 k-points) on 16 vCPUs (AMD EPYC), summing to 99 s.", "BoltzTraP2, band interpolation and Boltzmann transport, 3 runs (10 atoms): from 5 s (5 bands, 179 irreducible k-points) to 6 s (5 bands, 440 irreducible k-points) on 4 vCPUs (Intel Xeon), summing to 17 s.", "Together these used 28 vCPU-minutes."]}}